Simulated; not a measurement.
{"formula": "RuP4", "space_group": "P-1", "property": "the gap in a hybrid made for molecules, with unscreened exchange at long range", "method": {"name": "a long-range corrected hybrid, starting from the crystal as relaxed in r²SCAN", "program": "dft", "settings": {"hybrid": "LC-wPBE"}, "run_in": "LC-ωPBE", "as_run": ["The DFT code calculated the crystal as relaxed in r²SCAN, with no atom moved, in LC-ωPBE, which has no exact exchange at short range and 100% at long range, on PBE."], "in_general": "CAM-B3LYP (Yanai et al., 2004) and LC-ωPBE (Vydrov and Scuseria, 2006) lack a crystal's screening. Spin–orbit coupling and zero-point motion are left out. Allowing for those, in our tests CAM-B3LYP's gaps were 1 to 3 eV too wide in semiconductors and main-group oxides, and LC-ωPBE's 4 to 5, reaching 5 and 7 with partly filled d shells. CAM-B3LYP was within about 1 eV in alkali halides and alkaline-earth fluorides. The DFT code gives the levels and the moments. Our own scripts find the band edges, taking levels between the k-mesh's points from a like hybrid of shorter range."}, "notes": ["The DFT code calculated the crystal as relaxed in r²SCAN, with no atom moved, in LC-ωPBE, which has no exact exchange at short range and 100% at long range, on PBE."], "values": {"band_gap_by_LC-ωPBE_in_eV": 6.6}, "structure": {"cell": {"a": 4.732, "b": 7.17, "c": 7.548, "alpha": 111.1, "beta": 90.37, "gamma": 100.52}, "sites": [["Ru", "1a", 0, 0, 0], ["Ru", "2i", 0.0587, 0.6265, 0.3291], ["P", "2i", 0.1787, 0.1616, 0.7849], ["P", "2i", 0.2059, 0.7042, 0.8759], ["P", "2i", 0.273, 0.4272, 0.4508], ["P", "2i", 0.3409, 0.914, 0.5625], ["P", "2i", 0.3912, 0.1691, 0.2316], ["P", "2i", 0.4016, 0.6317, 0.0993]], "relaxed_in": "r²SCAN", "starting_structure": "a measured one from the Crystallography Open Database"}, "notes_on_the_results": {"notes": ["Band gap (LC-ωPBE): 6.60 eV, indirect, from a point near k = (−0.23, 0.37, 0.23) to a point near k = (−0.18, 0.06, 0.36). At their nearest, the two edges' k-points lie 0.28 Å⁻¹ apart. The least direct gap is 6.83 eV, at a point near k = (−0.22, 0.3, 0.22). r²SCAN's own gap is 1.31 eV, and its least direct gap is 1.50 eV. Here k is in the reciprocal axes of the conventional cell."]}, "run_times": {"this_calculation": ["LC-ωPBE single point (15 atoms, 72 k-points): 2.7 min on 16 vCPUs (Intel Xeon).", "The DFT code, double-range-separated hybrid single point with band energies (15 atoms, 72 k-points, bands at 12 k-points): 18 min on 16 vCPUs (AMD EPYC).", "Together these used 5.5 vCPU-hours."]}}